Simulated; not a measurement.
{"formula": "Nb3Ru4Al", "space_group": "P4/mmm", "property": "optical response and colour of a metal", "method": {"name": "r²SCAN", "program": "dft", "known_error": "In our tests on 21 metals, its reflectance near 633 nm missed the measured one by 4 percentage points in the median, but by 19 to 28 in copper, TiN and AuAl₂, and in an earlier test by 38 in VN."}, "notes": ["The spectrum is that of independent particles, without local fields or spin–orbit coupling. The free electrons' damping isn't calculated, but taken as 0.1 eV. The transitions between bands are smeared by 0.1 eV, and their lifetimes, which would smooth peaks and dips, are left out.", "A reflectance is a flat surface's at normal incidence, and the colour is that of its mirror reflection in daylight. They and ε are means over polarisations. The film is free-standing and has that mean ε, and the sunlight is AM1.5G. The sphere is far smaller than the wavelength, and a value for a range is a mean over photon energy.", "These are the figures of the magnetic order that is given, and can change much with that order. The plasma energy and colour can be far off if the moments are false.", "The lowest plasmon is taken as the first energy at which ε₁ rises through zero with an ε₂ under 2, or under 5 if that zero is sharp. The strongest peak of energy loss can lie far higher. Over 8 eV ε₁ often grazes zero, so the plasmon can be many eV wide, and another zero could have counted. Its energy hasn't been tested against measurement."], "caution": "The crystal's structure or ground state is in some doubt; see the notes after the results.", "structure": {"cell": {"a": 3.086, "c": 12.798}, "sites": [["Nb", "1a", 0, 0, 0], ["Nb", "2g", 0, 0, 0.261], ["Ru", "2h", 0.5, 0.5, 0.1393], ["Ru", "2h", 0.5, 0.5, 0.3827], ["Al", "1b", 0, 0, 0.5]], "relaxed_in": "r²SCAN", "starting_structure": "a calculated one from the Alexandria database"}, "values": {"unscreened_plasma_energy_of_free_electrons_eV": 4.16, "least_unscreened_plasma_energy_over_polarisations_eV": 2.31, "polarisation_of_plasmon_and_onset": "across c", "lowest_plasmon_eV": 15.18, "interband_onset_eV": null, "reflectance_percent": {"450 nm": 59, "550 nm": 55, "633 nm": 54, "650 nm": 55}, "permittivity_at_633_nm": {"ε1": 13, "ε2": 28}, "interband_ε2": {"0.5 eV": 49, "0.75 eV": 54, "1 eV": 40, "1.25 eV": 24, "1.5 eV": 23, "2 eV": 27, "3 eV": 27, "5 eV": 16}, "colour_CIELAB": {"L*": 79, "a*": -1, "b*": -3, "C*": 3}, "sunlight_absorbed_by_an_opaque_piece_percent": 42, "daylight_through_a_10_nm_film_percent": 14, "width_of_hyperbolic_range_eV": 0.0, "absorption_of_a_small_sphere_in_water_um2_per_um3": {"400 to 700 nm": 7.5, "700 to 1350 nm": 4.1}, "mean_interband_ε2_from_800_to_2500_nm": 38}, "ground_state": {"method": "r²SCAN", "program": "dft", "energy_above_hull_meV_per_atom": 87, "magnetic_order": "ferromagnetic", "kind_of_order_is_decided_in_this_method": false}, "notes_on_the_results": {"notes": ["The free electrons' plasma energy is 4.16 eV (4.8 across c and 2.3 along c). The plasmon is given for light polarised across c, where the crystal conducts best. That polarisation's ε₁ first rises through zero at 1.16 eV, but with an ε₂ of 26 that is too damped to count as a plasmon. The lowest zero that is sharp, or has little loss, is the plasmon at 15.18 eV.", "Up to 8 eV, the mean ε₂ of the transitions between bands has local peaks of 55 at 0.7 eV and 34 at 2.5 eV. For light polarised across c, the ε₂ of the transitions between bands is already over 1 at 0.3 eV, the lowest energy that is looked at, so no onset is given. A clear window, in which it stays under 1 just above the plasmon, is looked for only where the plasmon lies under 5 eV.", "At 633 nm, depending on the polarisation, it reflects 56% across c and 51% along c, a contrast of 4 points by the unrounded values.", "The absorption of a small sphere of it in water has no strong, clear peak between 0.5 and 5 eV, but rises to 32 μm² per μm³ by 5 eV. The sphere's plasmon needs ε₁ near −3.5 and a small ε₂.", "From 0.3 eV, the lowest energy that is looked at, to 0.98 eV, ε₁ is negative for one polarisation and positive for another, and that is the widest of several such stretches. But to count as hyperbolic it has to be larger in size than ε₂ in both, and no such range is 0.05 eV wide. Within that stretch it comes nearest at 0.43 eV, where ε is −53 + 67i across c and 38 + 57i along c.", "The remaining notes are on the crystal's structure and ground state.", "The magnetic order is undecided, since the lowest states are too close to rank with confidence. DFT often gives a metal weak moments that the real one lacks, so this one's may not be real."]}, "run_times": {"this_property": ["r²SCAN single point with independent-particle optics (8 atoms, 784 k-points, 128 bands, k·p interpolation between the k-points, spin-polarised): 2.8 min on 4 vCPUs (AMD EPYC)."]}}